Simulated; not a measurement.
{"formula": "Mg2Ir2In", "space_group": "P4/mbm", "property": "Bader charges", "method": {"name": "r²SCAN, with Bader's analysis of the density", "program": "our DFT code", "known_error": "In our tests on over 100 crystals, our DFT code's and VASP's mean charges of an element differed by 0.01 e in the median, and by about 0.3 e at most, in perchlorates, where our DFT code's match a calculation with all the electrons."}, "notes": ["A Bader charge is not an oxidation state: in a salt it's usually smaller, and in an alloy it also counts how the atoms share the space.", "Our own script averages the atoms' charges, and gives any maximum of the density on a bond between two like atoms of a non-metal or metalloid to those atoms.", "Electrons between the atoms, as in an electride, count as an atom's unless the density has a maximum there.", "The values leave out spin–orbit coupling."], "structure": {"cell": {"a": 6.671, "c": 4.111}, "sites": [["Mg", "4g", 0.1625, 0.6625, 0], ["Ir", "4h", 0.3679, 0.8679, 0.5], ["In", "2b", 0, 0, 0.5]], "relaxed_in": "r²SCAN", "starting_structure": "a calculated one from the Alexandria database"}, "values": {"mean_charges_e": {"Mg": 1.6, "Ir": -1.76, "In": 0.32}, "mean_basin_volumes_Å3": {"Mg": 6.1, "Ir": 29.3, "In": 20.6}}, "ground_state": {"method": "r²SCAN", "program": "our DFT code", "energy_above_hull_meV_per_atom": 79, "magnetic_order": "none"}, "notes_on_the_results": {"notes": ["The remaining notes are on the crystal's structure and ground state.", "Spin–orbit coupling takes the ground state's density of states at the Fermi level from 0.18 to 0.22 per eV per atom."]}, "run_times": {"this_property": ["Our DFT code, r²SCAN single point with Bader charges (10 atoms, 504 k-points): 51 s on 4 vCPUs (Intel Xeon)."]}}